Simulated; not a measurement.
{"formula": "K2MnCr2Te6", "space_group": "C2/m", "property": "Bader charges", "method": {"name": "r²SCAN+rVV10, with Bader's analysis of the density", "program": "our DFT code", "known_error": "In our tests on over 100 crystals, our DFT code's and VASP's mean charges of an element differed by 0.01 e in the median, and by about 0.3 e at most, in perchlorates, where our DFT code's match a calculation with all the electrons."}, "notes": ["A Bader charge is not an oxidation state: in a salt it's usually smaller, and in an alloy it also counts how the atoms share the space.", "Our own script averages the atoms' charges, and gives any maximum of the density on a bond between two like atoms of a non-metal or metalloid to those atoms.", "Electrons between the atoms, as in an electride, count as an atom's unless the density has a maximum there.", "The values leave out spin–orbit coupling.", "The remaining notes are on the crystal's structure and ground state.", "r²SCAN+rVV10 can give a metal moments that are too large, or that the real one lacks, and can choose the wrong order."], "caution": "The crystal's structure or ground state is in some doubt; see the notes after the results.", "values": {"mean_charges_e": {"K": 0.79, "Mn": 0.92, "Cr": 1.04, "Te": -0.76}, "mean_basin_volumes_Å3": {"K": 23.3, "Mn": 12.5, "Cr": 12.3, "Te": 41.7}}, "structure": {"cell": {"a": 6.949, "b": 12.037, "c": 8.453, "beta": 105.94}, "sites": [["K", "4g", 0, 0.1667, 0], ["Mn", "2c", 0, 0, 0.5], ["Cr", "4h", 0, 0.3322, 0.5], ["Te", "4i", 0.2729, 0, 0.3185], ["Te", "8j", 0.2279, 0.1646, 0.6816]], "relaxed_in": "r²SCAN+rVV10", "starting_structure": "a calculated one from the Alexandria database"}, "ground_state": {"method": "r²SCAN+rVV10", "program": "our DFT code", "energy_above_hull_meV_per_atom": 27, "magnetic_order": "ferromagnetic", "kind_of_order_is_decided_in_this_method": false}, "notes_on_the_results": {"notes": ["The remaining notes are on the crystal's structure and ground state.", "The magnetic order is undecided, since the lowest states are too close to rank with confidence.", "Spin–orbit coupling takes the ground state's density of states at the Fermi level from 0.21 to 0.27 per eV per atom."]}, "run_times": {"this_property": ["Our DFT code, r²SCAN+rVV10 single point with Bader charges (11 atoms, 294 k-points, spin-polarised): 3.0 min on 16 vCPUs (Intel Xeon)."]}}